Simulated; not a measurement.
{"material": "amorphous B₃₆H₂₉Si₂₈N₇ at 1.835 g/cm³", "family": "covalent amorphous films", "design": {"base": "B", "second": "H", "second_percent": 29, "third": "N", "third_percent": 7, "fourth": "Si", "fourth_percent": 28, "packing": 82}, "nominal_atomic_percent": {"B": 36.0, "H": 29.0, "N": 7.0, "Si": 28.0}, "method": "One cell of this glass, which learned potentials quenched from the melt and DFT then relaxed. One cell's values scatter about the glass's. Springs hindered gas molecules from forming while it was hot, and where there is Si they also hinder any O from bonding to C or H. The density is an input. So fast a quench leaves far more dangling bonds than a real film has, and the composition may really crystallise or unmix. VASP then calculated the cells in r²SCAN+rVV10 at one k-point, without spin. A cell counts as relaxed if no force is over 0.15 eV/Å. A learned potential proposes how the ions follow a strain or a field, and directions in which it slides are pinned. That can leave one cell's modulus a fifth too high. The moduli are Voigt's averages, an upper bound. Neighbours are counted within 0.4 Å of the sum of their covalent radii but not across four-membered rings, and their means are over the atoms other than hydrogen. The mean bond length averages each kind of bond's median, and leaves out bonds to hydrogen. The formation energy is from the elements' crystals and molecules, whose runs had their own cutoff and k-meshes, with no correction. The electrons' responses are plain r²SCAN's. The spectrum is of independent electrons on a finer mesh, with the empty bands raised by HSE06's shift. The index is at 633 nm, from ε∞ in a finite field, with that spectrum's dispersion. A defect's absorption can pull a cell's index below √ε∞.", "check_against_measurements": {"summary": "Against measurements on deposited films, at their measured densities, this method's mean error, and its root-mean-square error in a change, were: Young's modulus 15% high and 31% (9 cases, and 4 with no value); index 31% high and 76% (10 cases, and 7 with no value); dielectric constant κ 4% low and 23% (13 cases, and 1 with no value). Over amorphous materials of all sorts, they were 1% high and 2% for 50 bond lengths, and 1% high and 13% for 53 coordination numbers. The index did no better than predicting no change. No formation energy or thermal conductivity was compared.", "properties": {"Young's modulus": {"bar": "missed, with an error in a change of 31%, against a bar of 22% and 143% for predicting no change", "least_change_taken_as_resolved": "37%"}, "dielectric constant κ": {"bar": "missed, with an error in a change of 23%, against a bar of 15% and 40% for predicting no change", "least_change_taken_as_resolved": "27%"}, "mean bond length": {"bar": "missed, with an error in a change of 2.7% among films, against a bar of 2% and 22% for predicting no change", "least_change_taken_as_resolved": "4%"}, "mean coordination number": {"bar": "missed, with an error in a change of 13% (15% among films), against a bar of 10% and 69% for predicting no change", "least_change_taken_as_resolved": "17%"}}, "failed": {"refractive index": "an error in a change of 76%, against a bar of 3.5% and 18% for predicting no change"}}, "atoms_in_the_cell": {"B": 45, "H": 36, "N": 9, "Si": 35}, "density_g_per_cm3": 1.835, "youngs_modulus_gpa": 65.363, "mean_coordination": 4.607, "mean_bond_length_angstrom": 1.936, "formation_energy_ev_per_atom": -0.003, "pressure_gpa": -0.022, "bulk_modulus_gpa": 42.321, "shear_modulus_gpa": 26.301, "hse06_gap_between_levels_at_gamma_ev": 0.447, "failures": ["It gave no response to a field. Its ε∞ was very uneven or far too large, as a level in the gap can make it, and is left out."], "structure_from_the_learned_potential": {"cubic_cell_side_angstrom": 11.387, "positions_angstrom": {"B": [[11.33, 0.195, 0.2], [11.213, 5.873, 3.187], [1.348, 5.328, 0.821], [7.248, 4.015, 8.039], [8.162, 3.382, 9.408], [1.65, 11.211, 0.012], [2.24, 4.206, 3.297], [0.987, 0.981, 10.404], [8.171, 5.638, 7.598], [9.586, 5.087, 6.535], [0.326, 3.918, 1.162], [8.151, 6.996, 1.777], [9.955, 0.537, 5.519], [1.524, 5.82, 3.615], [8.474, 2.768, 7.828], [9.167, 4.616, 10.124], [4.492, 0.514, 8.339], [7.081, 10.388, 8.306], [11.162, 8.7, 10.672], [6.804, 10.09, 9.972], [5.999, 0.183, 7.549], [5.348, 7.847, 5.386], [7.65, 2.05, 2.162], [7.451, 9.137, 2.924], [11.16, 5.564, 1.476], [10.916, 0.165, 9.83], [0.563, 4.39, 3.931], [10.784, 4.236, 2.616], [10.858, 4.668, 7.639], [7.523, 11.206, 1.524], [10.948, 9.799, 9.281], [0.87, 3.2, 2.682], [0.526, 9.864, 0.451], [9.048, 6.144, 9.249], [5.672, 2.387, 3.731], [10.53, 5.264, 9.21], [9.851, 3.415, 7.003], [10.4, 10.239, 10.914], [10.003, 6.168, 7.806], [8.226, 4.002, 6.598], [1.056, 6.624, 2.071], [9.982, 3.489, 8.877], [7.659, 5.082, 9.35], [2.064, 3.911, 1.575], [2.48, 5.566, 2.151]], "H": [[7.52, 9.453, 5.006], [0.822, 2.027, 2.868], [8.776, 7.317, 9.514], [8.255, 2.468, 1.221], [10.462, 6.594, 3.76], [0.942, 8.717, 5.121], [9.278, 4.461, 11.286], [9.689, 3.799, 2.782], [9.828, 5.524, 5.472], [11.29, 3.275, 0.264], [8.364, 5.825, 1.876], [6.749, 5.552, 9.951], [0.211, 5.555, 9.8], [7.848, 9.71, 7.684], [2.832, 3.238, 0.961], [7.768, 2.588, 10.216], [3.119, 0.569, 2.454], [1.841, 6.466, 4.554], [4.748, 4.496, 1.744], [0.287, 4.057, 5.058], [5.866, 6.951, 8.128], [10.817, 0.819, 1.072], [10.408, 7.239, 7.48], [0.625, 4.629, 7.357], [10.445, 0.637, 6.748], [10.308, 9.616, 8.289], [8.608, 7.542, 5.331], [10.688, 2.692, 9.386], [9.266, 10.222, 11.269], [6.724, 4.273, 0.448], [7.681, 3.799, 5.558], [10.079, 0.739, 9.217], [10.429, 10.997, 4.923], [7.513, 6.514, 7.167], [8.167, 5.426, 4.058], [10.281, 6.055, 0.685]], "N": [[5.977, 1.216, 4.498], [7.325, 9.797, 1.639], [7.349, 9.924, 4.125], [6.558, 2.831, 2.669], [6.181, 6.691, 5.106], [7.881, 0.689, 2.616], [8.44, 0.641, 5.593], [8.391, 7.653, 0.503], [7.693, 7.708, 2.928]], "Si": [[1.37, 8.684, 1.868], [3.996, 3.601, 4.231], [3.36, 0.129, 1.049], [1.682, 2.289, 7.21], [7.753, 6.774, 4.411], [3.561, 9.161, 1.069], [11.024, 2.165, 6.006], [9.791, 7.296, 11.014], [7.435, 0.253, 4.231], [4.754, 5.811, 4.626], [5.126, 7.471, 0.426], [3.867, 8.087, 4.045], [1.47, 10.682, 9.307], [2.637, 0.21, 7.535], [3.226, 6.964, 6.336], [7.13, 8.838, 0.157], [5.009, 10.042, 8.889], [4.184, 2.238, 9.367], [1.888, 5.02, 10.348], [6.707, 0.273, 11.113], [7.708, 1.071, 7.1], [4.247, 6.464, 2.316], [4.655, 6.094, 8.018], [3.696, 6.536, 10.046], [3.298, 10.555, 5.59], [4.91, 1.68, 0.073], [1.089, 8.269, 9.194], [1.882, 9.319, 4.132], [3.233, 8.852, 10.156], [5.215, 3.838, 7.978], [1.869, 2.671, 9.552], [5.765, 3.518, 1.269], [4.969, 0.827, 5.903], [3.814, 2.839, 6.353], [4.541, 8.94, 6.791]]}}, "structure_relaxed_by_dft": {"cubic_cell_side_angstrom": 11.387, "positions_angstrom": {"B": [[11.368, 0.2, 0.199], [11.182, 5.855, 3.177], [1.318, 5.367, 0.79], [7.271, 4.004, 7.974], [8.138, 3.396, 9.392], [1.687, 11.157, 11.317], [2.22, 4.209, 3.253], [0.995, 0.99, 10.375], [8.195, 5.652, 7.552], [9.66, 5.12, 6.549], [0.3, 3.928, 1.123], [8.188, 6.972, 1.846], [10.018, 0.577, 5.502], [1.493, 5.815, 3.6], [8.541, 2.801, 7.832], [9.07, 4.654, 10.131], [4.496, 0.441, 8.296], [7.014, 10.368, 8.351], [11.164, 8.712, 10.683], [6.742, 9.999, 10.01], [6.066, 0.263, 7.612], [5.403, 7.902, 5.413], [7.666, 1.998, 2.103], [7.41, 9.107, 2.965], [11.127, 5.559, 1.459], [10.899, 0.177, 9.82], [0.547, 4.374, 3.901], [10.757, 4.22, 2.591], [10.887, 4.725, 7.74], [7.522, 11.15, 1.528], [10.926, 9.79, 9.29], [0.854, 3.195, 2.639], [0.527, 9.881, 0.46], [8.939, 6.167, 9.197], [5.702, 2.382, 3.682], [10.455, 5.358, 9.287], [9.942, 3.455, 7.051], [10.393, 10.251, 10.934], [9.994, 6.216, 7.836], [8.323, 4.022, 6.587], [1.01, 6.624, 2.072], [9.987, 3.553, 8.936], [7.594, 5.092, 9.293], [2.037, 3.931, 1.529], [2.448, 5.579, 2.134]], "H": [[7.548, 9.451, 5.036], [0.808, 2.019, 2.819], [8.712, 7.327, 9.578], [8.267, 2.38, 1.14], [10.424, 6.567, 3.755], [0.912, 8.812, 5.214], [9.106, 4.58, 11.312], [9.664, 3.769, 2.752], [9.954, 5.534, 5.486], [11.276, 3.293, 0.208], [8.476, 5.821, 1.957], [6.66, 5.528, 9.892], [11.386, 5.731, 9.965], [7.857, 9.75, 7.751], [2.804, 3.249, 0.91], [7.681, 2.608, 10.175], [3.136, 0.557, 2.392], [1.823, 6.469, 4.521], [4.697, 4.395, 1.665], [0.284, 4.061, 5.043], [5.987, 6.91, 8.031], [10.901, 0.875, 1.064], [10.432, 7.284, 7.536], [0.666, 4.73, 7.487], [10.516, 0.626, 6.707], [10.286, 9.585, 8.304], [8.585, 7.541, 5.377], [10.682, 2.764, 9.473], [9.255, 10.232, 11.292], [6.724, 4.255, 0.377], [7.83, 3.756, 5.531], [10.047, 0.763, 9.226], [10.504, 11.058, 4.883], [7.535, 6.505, 7.084], [8.162, 5.4, 4.115], [10.256, 6.052, 0.663]], "N": [[5.999, 1.229, 4.498], [7.251, 9.751, 1.669], [7.341, 9.911, 4.154], [6.569, 2.793, 2.599], [6.146, 6.679, 5.12], [7.9, 0.651, 2.598], [8.491, 0.671, 5.556], [8.388, 7.599, 0.551], [7.67, 7.674, 2.974]], "Si": [[1.279, 8.695, 1.908], [4.004, 3.605, 4.136], [3.385, 0.053, 1.005], [1.706, 2.353, 7.171], [7.74, 6.754, 4.458], [3.51, 9.038, 1.154], [11.058, 2.231, 5.95], [9.779, 7.326, 11.022], [7.453, 0.249, 4.221], [4.714, 5.8, 4.673], [5.175, 7.352, 0.428], [3.79, 8.036, 4.232], [1.401, 10.729, 9.23], [2.62, 0.261, 7.515], [3.113, 6.982, 6.467], [7.101, 8.769, 0.194], [4.918, 9.972, 8.982], [4.199, 2.23, 9.289], [2.026, 4.997, 10.386], [6.669, 0.207, 11.121], [7.741, 1.163, 7.017], [4.167, 6.573, 2.318], [4.759, 6.085, 7.954], [3.908, 6.344, 10.053], [3.35, 10.558, 5.621], [4.921, 1.655, 0.008], [1.137, 8.291, 9.278], [1.86, 9.324, 4.179], [3.364, 8.598, 10.227], [5.261, 3.808, 7.902], [1.869, 2.689, 9.505], [5.771, 3.488, 1.203], [4.949, 0.879, 5.896], [3.817, 2.892, 6.298], [4.616, 8.951, 6.833]]}}, "run_times": ["melt and quenches on learned NEPs in LAMMPS, and an anneal on PET-MAD-S 1.6, 6 runs (125 atoms): 6,058 to 9,305 s each on 4 vCPUs (AMD EPYC).", "r²SCAN+rVV10 relaxation in VASP, 6 runs (125 atoms): 591 to 1,704 s each on 16 vCPUs (AMD EPYC, Intel Xeon).", "r²SCAN response to a field in VASP, 4 runs (125 atoms): 1,453 to 2,089 s each on 16 vCPUs (AMD EPYC, Intel Xeon).", "r²SCAN response to a field in VASP (again, by damped steps, as the Born charges had missed their sum rule), 2 runs (125 atoms): 6,095 to 10,721 s each on 16 vCPUs (AMD EPYC).", "r²SCAN+rVV10 force constants in VASP, 4 runs (125 atoms): 660 to 1,302 s each on 16 vCPUs (AMD EPYC, Intel Xeon).", "r²SCAN+rVV10 elastic constants in VASP, 6 runs (125 atoms): 648 to 1,901 s each on 16 vCPUs (AMD EPYC, Intel Xeon).", "HSE06 levels in VASP, 4 runs (125 atoms): 99 to 121 s each on 16 vCPUs (AMD EPYC, Intel Xeon).", "r²SCAN optical spectrum in VASP, 4 runs (125 atoms): 362 to 688 s each on 16 vCPUs (AMD EPYC, Intel Xeon)."]}